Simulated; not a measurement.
{"fragment": "H", "formula": "H", "covered_by": "PF3*, 7 in the cell, or 4.4 a nm²", "face": "IrSi(011)", "about": "Part of a network of reactions for the thermal atomic layer deposition of IrSi on itself. The slab was cut from the crystal at rev-vdW-DF2's lattice (a = 5.556, b = 3.295, c = 6.265 Å), and is 7.4 Å thick, with its lowest 50% of atoms held and Si outermost. In rev-vdW-DF2 it had the lowest surface energy, by only 1 to 3%, of 38 endings of 9 low-index faces that aren't polar, each in its smallest cell, at chemical potentials midway between those of the film's equilibria with its two neighbouring solids. In rev-vdW-DF2's tests of this slab with Cl, CO and an adatom, a finer k-mesh than the energies' moved an energy of adsorption by up to 0.03 eV (1.6%), and more held layers by 0.07 eV (4.1%), where the percentages are of those energies' mean size.", "method": "Plane-wave PAW DFT in our DFT code. rev-vdW-DF2 made the structures and vibrations, from starts that learned potentials proposed, and r²SCAN+rVV10, optB88-vdW and RPBE are single points on those structures. optB88-vdW is close kin to rev-vdW-DF2, so their agreement shows little. RPBE has no dispersion, so it binds large fragments too weakly, to the slab and to each other. A star marks what is adsorbed. Energies are electronic, with no zero-point energy unless they say so. PET-MAD ran with D3 dispersion. The slab is Ir48Si48, with its lowest 48 atoms held, in a cell of 1.57 nm² by 22.5 Å, with a dipole correction. Its k-mesh is 2×2 shifted for structures and 2×2 shifted for energies, which are extrapolated from a Gaussian smearing of 0.2 eV. Each energy had a search for lower electronic states. rev-vdW-DF2's also tested for a magnet, and the other methods have spin only where it found one. In a bond or a structure the slab's atoms are marked (s) and the layer's (l), and z is from the slab's highest atom under the layer alone. Atoms count as bonded within 1.22 times the sum of their covalent radii plus 0.1 Å, and hollows of different stacking aren't told apart. Wavenumbers are with the slab held still, so by the reduced mass the stretch of a bond to one of its atoms is too low, by up to about half where that atom is much the lighter. The layer is held still too, so the stretch of a heavy atom's bond to one of its light atoms can be several times too low. The layer's copies are spectators, and whatever the equation names is added to them. Every structure has that same count, which stay whole on the slab but are arranged anew, and its energy is taken against the layer alone, as its own search arranged it, which needn't be the lowest way. What is added can squeeze the spectators into the rest of a small cell, which can cost more than on a wide face at this coverage. Only a metal atom that is added, bare or in a complex, may bond to spectators, and not if one of its ligands is their like. Any other bond to one counts as another species, and so as another step. Whether such a layer would form, or last at a process's temperature, isn't tested here.", "the_layer_alone_in_rev-vdW-DF2": {"copies_by_their_bonds": {"P to 1 Ir": 7}}, "known_errors": ["Against 9 binding energies of H, O and small molecules on Ru, Rh and Ir, derived from measurements, the mean absolute error was 0.33 eV (29% of the mean size) in rev-vdW-DF2, 0.49 (43%) in r²SCAN+rVV10, 0.33 (29%) in optB88-vdW and 0.29 (25%) in RPBE. In rev-vdW-DF2, all of them were too strong. RPBE's error is mostly that of NH₃ and two alkanes, which it binds too weakly or not at all. In rev-vdW-DF2, 7 differences between them of over 0.2 eV (0.61 on average) were 25% off, and 100% had the right sign. So rev-vdW-DF2 missed our pass mark (0.2 eV and 25%, with differences under 50% off and 85% right in sign). Trends between faces are barely tested. No measured case had a halogen, a precursor or a large ligand, or was on Mo or a compound.", "That check is of clean faces. Among spectators only two values were checked, water's binding among O on Ru and CO's barrier to burning among O on Rh (with 0.44 of a layer, against the measured 0.5), and the mean absolute error was 0.18 eV (20% of the mean size) in rev-vdW-DF2, 0.33 (37%) in r²SCAN+rVV10, 0.18 (21%) in optB88-vdW and 0.27 (30%) in RPBE. These are too few for a pass.", "A lower arrangement may exist. A fragment that is no step's reactant has seldom had such a start.", "Of 161 random states and tops on covered faces, a search twice as long from another seed found one lower by over 0.1 eV for 29 (18%), by 1.12 eV at most, and only a higher one for 25. It found one for 1 of the 2 that had none.", "In 14 random cases with no spin in the narrower cells, VASP's r²SCAN+rVV10 gave the saddles' heights over their two ends within 0.008 eV of this program's on average (1.0% of their mean size), and 0.04 eV at worst."], "search": "The learned potential PET-MAD relaxed 64 starts, and then 32 changes to the lowest. Some were set aside, as a spectator broke up (10 starts). Another learned potential relaxed the lowest again. DFT relaxed 5 of the proposed structures.", "reaction": "0.5 H2(g) → H*", "its_energy_eV": {"covered": {"rev-vdW-DF2": -0.33, "r²SCAN+rVV10": -0.39, "optB88-vdW": -0.29, "RPBE": -0.18, "range": "0.21 eV, 71% of their mean size (0.10 eV without RPBE)", "signs": "agree"}, "clean": {"rev-vdW-DF2": -0.36, "r²SCAN+rVV10": -0.53, "optB88-vdW": -0.29, "RPBE": -0.23}}, "rise_from_the_clean_face_eV": {"rev-vdW-DF2": 0.03, "r²SCAN+rVV10": 0.14, "optB88-vdW": 0.0, "RPBE": 0.06, "range": "0.14 eV, of values near zero (0.14 eV without RPBE)", "signs": "too near zero to tell"}, "in_rev-vdW-DF2": {"bonded": "H to 2 Ir", "bonded_on_the_clean_face": "H to 1 Ir", "bonds_to_the_slab_Å": {"H1–Ir(s)": [1.8, 1.83]}, "bader_charge_e": -0.12, "work_function_eV": {"the_layer_alone": 5.32, "with_it": 5.32}, "wavenumbers_cm-1": "577 811 1368", "to_the_nearest_spectators_Å": ["H1–F(l) 2.99", "H1–P(l) 3.14", "H1–P(l) 4.61"], "structure_Å": "H1 0.00 0.00 0.41; Ir(s) 1.17 -0.40 -0.90; Ir(s) -1.42 0.66 -0.54; F(l) -1.27 -1.86 2.38; P(l) 1.94 1.96 1.92; P(l) 3.34 -2.79 1.94"}, "run_times": ["a search for a fragment's layers with the learned potential PET-MAD (144 atoms): 4,819 s on 16 vCPUs (AMD EPYC).", "anneals by molecular dynamics, and relaxations with a learned potential, and not DFT (124 atoms): 102 s on one shared H100.", "relaxations with a learned potential, and not DFT, 2 runs (124 to 125 atoms): 2 s each on one shared H100.", "rev-vdW-DF2 relaxation of a slab in our DFT code, 10 runs (124 to 125 atoms): 73 to 393 s each on 16 vCPUs (AMD EPYC, Intel Xeon).", "rev-vdW-DF2 single point on a slab in our DFT code, with a search for lower electronic states, 5 runs (124 to 125 atoms): 106 to 531 s each on 16 vCPUs (AMD EPYC, Intel Xeon).", "a search for a fragment's poses with the learned potential PET-MAD (97 atoms): 49 s on 16 vCPUs (AMD EPYC).", "a search for a fragment's poses among spectators with the learned potential PET-MAD (125 atoms): 571 s on 16 vCPUs (Intel Xeon).", "r²SCAN+rVV10 single point on a slab in our DFT code, with a search for lower electronic states, 2 runs (124 to 125 atoms): 138 to 358 s each on 16 vCPUs (AMD EPYC, Intel Xeon).", "optB88-vdW single point on a slab in our DFT code, with a search for lower electronic states, 2 runs (124 to 125 atoms): 37 to 87 s each on 16 vCPUs (AMD EPYC, Intel Xeon).", "RPBE single point on a slab in our DFT code, with a search for lower electronic states, 2 runs (124 to 125 atoms): 35 to 48 s each on 16 vCPUs (AMD EPYC, Intel Xeon).", "rev-vdW-DF2 force constants of an adsorbate by finite differences in our DFT code (125 atoms): 483 s on 16 vCPUs (Intel Xeon)."]}